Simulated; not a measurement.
{"formula": "ScIn(BO3)2", "space_group": "R-3", "property": "Seebeck coefficient against doping and temperature", "of": {"carriers": "electrons"}, "method": {"name": "Boltzmann equation at a constant relaxation time, on HSE06's bands with spin–orbit coupling, as our own script fitted them to its levels and r²SCAN's", "program": "The DFT code and BoltzTraP2 26.3.1", "known_error": "In our only tests with gaps over 1 eV in r²SCAN, on three oxides and TiCoSb, whose gaps reach 2.2 eV, it fell short of all 14 measured coefficients, typically by a third."}, "notes": ["BoltzTraP2 interpolated the bands from 279 k-points that symmetry leaves distinct, and misses further points near the edges by about 1 meV.", "Each mass is that of one parabolic band with as many electrons and the same conductivity or Seebeck coefficient.", "The values without an axis are for grains of all orientations side by side.", "While one sign of carrier conducts, the coefficient depends on how the relaxation time changes with energy, and not on its length. The second set of values has scattering in proportion to the density of states, which in doped crystals missed measurements by more, nearly always falling short, and sometimes had the wrong sign.", "Doping only moves the Fermi level in the static crystal's bands, which is crude at 10²¹ per cm³. Phonon drag and polarons are left out, and whether the crystal can be so doped or so heated isn't calculated.", "The remaining notes are on the crystal's structure and ground state.", "The gap in r²SCAN is typically 20 to 30% too narrow, by our tests."], "values": {"net_doping_per_cm3": [1e+18, 1e+19, 1e+20, 1e+21], "seebeck_coefficient_microvolt_per_K": {"300 K": [-442, -247, -82, -41], "600 K": [-532, -335, -158, -83], "900 K": [-608, -411, -228, -118]}, "seebeck_coefficient_with_scattering_by_density_of_states_microvolt_per_K": {"300 K": [-400, -207, -43, 36], "600 K": [-476, -279, -98, 10], "900 K": [-531, -334, -147, -12]}, "seebeck_coefficient_by_axis_microvolt_per_K": {"a": {"300 K": [-442, -247, -82, -38], "600 K": [-531, -334, -157, -77], "900 K": [-604, -408, -225, -112]}, "c": {"300 K": [-443, -248, -82, -49], "600 K": [-534, -338, -162, -97], "900 K": [-616, -420, -239, -133]}}, "conductivity_over_relaxation_time_1e18_per_ohm_m_s": {"300 K": [0.042, 0.42, 3.9, 29], "600 K": [0.038, 0.38, 3.5, 25], "900 K": [0.033, 0.32, 3.0, 21]}, "conductivity_over_relaxation_time_by_axis_1e18_per_ohm_m_s": {"a": {"300 K": [0.047, 0.47, 4.3, 32], "600 K": [0.043, 0.43, 4.0, 27], "900 K": [0.036, 0.36, 3.4, 22]}, "c": {"300 K": [0.031, 0.31, 2.9, 24], "600 K": [0.029, 0.29, 2.7, 21], "900 K": [0.025, 0.25, 2.4, 18]}}, "fermi_level_above_the_conduction_band_bottom_eV": {"300 K": [-0.07, 0.0, 0.11, 0.4], "600 K": [-0.19, -0.07, 0.08, 0.35], "900 K": [-0.35, -0.17, 0.03, 0.3]}, "conductivity_mass_in_electron_masses": {"300 K": [0.67, 0.67, 0.73, 0.97], "600 K": [0.73, 0.74, 0.8, 1.1], "900 K": [0.86, 0.87, 0.93, 1.4]}, "seebeck_mass_in_electron_masses": {"300 K": [0.67, 0.66, 0.61, 1.4], "600 K": [0.67, 0.67, 0.71, 1.4], "900 K": [0.81, 0.81, 0.88, 1.5]}, "highest_power_factor_over_relaxation_time_1e10_W_per_m_K2_s": {"300 K": 4.9, "600 K": 17, "900 K": 29}, "doping_at_that_power_factor_per_cm3": {"300 K": 1e+21, "600 K": 1e+21, "900 K": 1e+21}, "seebeck_coefficient_at_that_power_factor_microvolt_per_K": {"300 K": -41, "600 K": -83, "900 K": -118}, "with_a_coefficient_of_at_least_100_microvolt_per_K": {"highest_power_factor_over_relaxation_time_1e10_W_per_m_K2_s": {"300 K": 3.2, "600 K": 12}, "doping_at_that_power_factor_per_cm3": {"300 K": 3e+19, "600 K": 4e+20}, "seebeck_coefficient_at_that_power_factor_microvolt_per_K": {"300 K": -150, "600 K": -100}}, "gap_of_these_bands_eV": 5.98}, "structure": {"cell": {"a": 4.804, "c": 15.387}, "sites": [["Sc", "3a", 0, 0, 0], ["In", "3b", 0, 0, 0.5], ["B", "6c", 0, 0, 0.2503], ["O", "18f", 0.0084, 0.2907, 0.7493]], "relaxed_in": "r²SCAN", "starting_structure": "a calculated one, made by putting other elements into a structure from the Materials Project or the Crystallography Open Database and relaxing it with the learned potential PET-OMat"}, "ground_state": {"method": "r²SCAN", "program": "dft", "energy_above_hull_meV_per_atom": 0, "magnetic_order": "none"}, "notes_on_the_results": {"notes": ["The bands are r²SCAN's, corrected by a fit to HSE06's own levels at 73 k-points. Near the edges the fit misses a point that is left out of it by about 10 meV, on average.", "The bands have a gap of 5.98 eV, against a gap of 4.84 eV in r²SCAN with spin–orbit coupling.", "Within 0.3 eV of their bottom, the conduction bands have minima at Γ (one valley).", "The highest power factor is sought among the dopings of 10¹⁷ to 10²¹ per cm³ that give the coefficient the carriers' own sign, and leave the Fermi level within 0.5 eV of the gap. At 300, 600 and 900 K it is still rising at one of those limits. At 300 and 600 K its coefficient is under 100 μV/K in size, so the carriers' own conduction of heat would leave a poor thermoelectric."]}, "run_times": {"this_property": ["r²SCAN+SOC single point with band energies, 5 runs (10 atoms, 100 k-points): from 7 s (bands at 14 k-points) to 13 s (bands at 117 k-points) on 16 vCPUs (AMD EPYC), summing to 49 s.", "r²SCAN+SOC single point with band energies (10 atoms, 100 k-points, bands at 3 k-points): 9 s on 4 vCPUs (AMD EPYC).", "Gaussian-process model of a hybrid's correction to the bands, 4 runs: 1 to 2 s each on 4 vCPUs (AMD EPYC), summing to 6 s.", "HSE06+SOC single point with band energies, 3 runs (10 atoms, 4×4×4 k-mesh, light settings): from 45 s (bands at 18 k-points) to 58 s (bands at 23 k-points) on 16 vCPUs (AMD EPYC), summing to 2.5 min.", "BoltzTraP2, band interpolation and Boltzmann transport (10 atoms, 9 bands, 279 irreducible k-points): 5 s on 4 vCPUs (AMD EPYC).", "BoltzTraP2, band interpolation and search for valleys (10 atoms, 9 bands, 279 irreducible k-points): 2 s on 4 vCPUs (AMD EPYC).", "Together these used 55 vCPU-minutes."]}}